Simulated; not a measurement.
{"formula": "Pd5GaP", "space_group": "P4/mmm", "property": "electric field gradients and quadrupole couplings", "method": {"name": "r²SCAN", "program": "dft", "known_error": "In our tests on 74 crystals, 83 quadrupole couplings of various elements lay typically 10% from the measured ones, and within 25% four times in five, though small ones can be far off."}, "notes": ["The gradients are for atoms at rest. Vzz is the tensor's principal value of largest size. A coupling is the size of eQVzz/h, for the isotope's tabulated quadrupole moment Q (Stone, IAEA, INDC(NDS)-0833, 2021). A site's number counts its element's sites in the structure's order."], "caution": "Some of these results are doubtful; see the notes after them.", "values": {"sites": {"Pd1": {"Vzz_1e21_V_per_m2": null}, "Pd2": {"Vzz_1e21_V_per_m2": null}, "Ga": {"Vzz_1e21_V_per_m2": -0.36, "asymmetry": 0.0, "Vzz_axis": "along c", "isotope": "69Ga", "quadrupole_coupling_size_MHz": 1.51, "highest_NQR_line_MHz": 0.754}, "P": {"Vzz_1e21_V_per_m2": 0.06, "asymmetry": 0.0}}}, "structure": {"cell": {"a": 3.897, "c": 6.802}, "sites": [["Pd", "1a", 0, 0, 0], ["Pd", "4i", 0, 0.5, 0.2911], ["Ga", "1c", 0.5, 0.5, 0], ["P", "1b", 0, 0, 0.5]], "relaxed_in": "r²SCAN", "starting_structure": "a calculated one from the Materials Project"}, "ground_state": {"method": "r²SCAN", "program": "dft", "energy_above_hull_meV_per_atom": 0, "magnetic_order": "none"}, "notes_on_the_results": {"notes": ["In 10²¹ V/m², Vzz comes out as −5.93 (asymmetry 0.00) at Pd1 and −2.47 (asymmetry 0.36) at Pd2. That isn't given as a value, since it's what is left of large parts that cancel, on which our codes have disagreed.", "At Ga, a coarser mesh of k-points changes the gradient by 7%.", "By Löwdin's projections, Ga's p orbital along the axis of Vzz holds 0.75 electrons, and the two across it 0.69 each on average. These counts move charge from anions to cations, so they compare only between sites with like neighbours, and to about 0.03 electron. So small an imbalance says little about the gradient.", "At P, a coarser mesh of k-points may change the gradient by up to a quarter, or by 0.04 × 10²¹ V/m² where it is small."]}, "run_times": {"this_property": ["r²SCAN single point with electric field gradients (7 atoms, 3,872 k-points): 14 s on 16 vCPUs (AMD EPYC).", "r²SCAN single point with electric field gradients (7 atoms, 1,728 k-points): 10 s on 4 vCPUs (AMD EPYC).", "r²SCAN single point (7 atoms, 810 k-points): 9 s on 4 vCPUs (AMD EPYC).", "Together these used 5.0 vCPU-minutes."]}}